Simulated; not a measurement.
{"formula": "Sr2MnUO6", "space_group": "P2_1/c", "property": "orbital make-up of the electronic states", "method": {"name": "r²SCAN+U (U = 1.7 eV on Mn and 1 eV on uranium), with Löwdin's projections of the states", "program": "dft", "known_error": "We haven't tested it with a U on an f shell, and without a U another choice of orbitals often changes a share by 10 to 60% of itself, and typically moves a centre by 0.1 eV, or by 0.3 for an early metal's d and 0.7 for a metal's p."}, "notes": ["The DFT code projects the states on free atoms' orbitals, made orthogonal by Löwdin's method, and our own script averages over energy, so counts and shares are approximate.", "A shell's centre is the mean energy of the middle 80% of its filled states, over all its element's atoms, and its marks are the means around their 10% and 90% points. Its count includes its share of the bonds, so a formally empty shell has one too.", "What a shell has below the lowest energy that is counted, as in the 2s bands of N, O and F, is left out, so its count can be short.", "Energies are from the valence-band top, and states are counted down to −12 eV. A shell may have gaps between its marks, so its centre is a mean and needn't be a level. Weight in a distant band can pull a mark far out, and the centre too.", "The U lowers the filled states of the shell that it acts on and raises the empty ones, so these figures depend on its size.", "In reality the 5f states of U are much changed by spin–orbit coupling and by correlation, which are left out, so their figures are only a rough guide.", "The shares of the highest filled and the lowest empty state are means over any states that are degenerate with them. Those within 0.3 eV can differ, since a flatter band nearby can outweigh that state.", "The rest of the states lies in shells that aren't named, such as most elements' outer s, or in no orbital, as between the atoms. Most metals' empty p shells aren't projected on, so their neighbours' counts and shares take in part of that weight.", "The empty d shell of Sr is projected on for the shares, and not for the counts.", "The d shells of Sr and U are wide enough to take in part of the neighbours' states, so their weight in the filled states can be too high.", "The remaining notes are on the crystal's structure and ground state.", "In our tests on oxides of divalent Mn or Ni, the gap in r²SCAN with a U was mostly too narrow, by up to 1.8 eV.", "r²SCAN+U can choose the wrong magnetic order, or give one to a crystal that really has none."], "caution": "The crystal's structure or ground state is in some doubt; see the notes after the results.", "structure": {"cell": {"a": 5.836, "b": 5.918, "c": 10.095, "beta": 125.06}, "sites": [["Sr", "4e", 0.239, 0.0408, 0.7485], ["Mn", "2a", 0, 0, 0], ["U", "2d", 0.5, 0, 0.5], ["O", "4e", 0.1719, 0.2031, 0.4578], ["O", "4e", 0.2507, 0.7158, 0.4531], ["O", "4e", 0.3401, 0.0266, 0.2552]], "relaxed_in": "r²SCAN+U (U = 1.7 eV on Mn and 1 eV on uranium)", "starting_structure": "a calculated one from the Materials Project"}, "values": {"filled_shells": {"Mn 3d": {"electrons_per_atom": 5.1, "centre_eV": -2.53, "lower_mark_eV": -4.7, "upper_mark_eV": -0.3}, "U 6d": {"electrons_per_atom": 1.8, "centre_eV": -4.41, "lower_mark_eV": -5.2, "upper_mark_eV": -3.2}, "U 5f": {"electrons_per_atom": 2.4, "centre_eV": -3.01, "lower_mark_eV": -4.2, "upper_mark_eV": -1.0}, "O 2p": {"electrons_per_atom": 4.9, "centre_eV": -3.25, "lower_mark_eV": -4.9, "upper_mark_eV": -1.8}}, "shares_within_0.3_eV_of_the_valence_band_top_percent": {"Mn 3d": 44, "O 2p": 36, "U 5f": 14, "U 6d": 1, "Sr 4d": 1, "the rest": 5}, "shares_within_0.3_eV_of_the_conduction_band_bottom_percent": {"U 5f": 98, "Sr 4d": 1}, "shares_of_the_highest_filled_state_percent": {"O 2p": 39, "Mn 3d": 37, "U 5f": 18, "Sr 4d": 1, "the rest": 6}, "shares_of_the_lowest_empty_state_percent": {"U 5f": 98, "Sr 4d": 1}, "other_spins_edge_below_the_valence_band_top_eV": 1.57, "other_spins_edge_above_the_conduction_band_bottom_eV": 0.14, "top_and_bottom_have_opposite_spins": false}, "ground_state": {"method": "r²SCAN+U", "program": "dft", "energy_above_hull_meV_per_atom": 14, "magnetic_order": "ferromagnetic", "kind_of_order_is_decided_in_this_method": false}, "notes_on_the_results": {"notes": ["The remaining notes are on the crystal's structure and ground state.", "The magnetic order is undecided, since the lowest states are too close to rank with confidence."]}, "run_times": {"this_property": ["r²SCAN+U single point with density of states, 2 runs (20 atoms, 75 k-points, 700-point k-mesh for the density of states, spin-polarised): 91 to 98 s each on 16 vCPUs (AMD EPYC).", "Of these, the runs added for the analysis of the shells (methods run: r²SCAN+U) used 24 vCPU-minutes.", "Of these, the runs added for the analysis of the band edges (methods run: r²SCAN+U) used 26 vCPU-minutes.", "A calculation may also rest on runs that weren't added for it."]}}